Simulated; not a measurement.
{"title": "The resistivity that dilute Pd adds to NiSi", "method": "Plane-wave PAW DFT in our DFT code, at 570 eV with a Fermi–Dirac smearing of 0.1 eV. In a small cell of 64 sites, r²SCAN relaxed each defect from one or more shaken starts with no symmetry, and the lowest end was searched for lower electronic and magnetic states in each functional but LAK, which is run without spin, and only where r²SCAN finds no moment. A moment that gains under 0.01 eV is dropped. That form, and up to two within 0.2 eV of it, were then relaxed with their symmetry held in a large cell of 192 sites at the crystal's own lattice, which chose between them. The resistivity is that of a lone defect in the infinite metal, to all orders in the large cell's self-consistent potential (on 3×3×3 k-points), and is averaged over its equivalent sites and orientations. One at.% is one defect for each 100 of the crystal's atoms. PBEsol, RPBE and LAK take the same structure, scaled to their own volume of the crystal. It's the cold, dilute limit, with no phonons, clusters or Kondo effect, and with no spin–orbit coupling unless that is named.", "our tests": "In our r²SCAN tests on about ten symmetric defects in six good metals, a denser mesh or a smearing of 0.04 eV changed the resistivity by at most 2%, and a cell of half the size by at most 4% (or 5% for one very weak scatterer). On 28 impurities' places, about twice as many fresh starts of the same kinds found nothing lower by more than about 0.01 eV, but other kinds of start often did. The functionals' spread is no bound on the error. Where H, B, C, N, O, F, P, S, Cl or Ar stands for a host atom, it was also searched from farther off that site. That found a lower form or pair at about one site in five, as their records say. Other guests had that search only in a few roomy hosts. About 600 of the searched sites also had a wider search in VASP, which led to a still lower form or pair at about 4% of them, so some of the rest probably have one too.", "lab check": "This method passed its lab check on elemental metals. The main method differed from the measured residual resistivities of 67 solutes and vacancies, in 12 elemental metals, by 30% on average, where our limit for passing is 35%. The 6 vacancies were off by a factor of 1.6 on average (5 too high), and the 12 solutes in cobalt by a factor of 1.6 on average (11 too low). The worst was a magnetic solute, too low by a factor of 4.9 in r²SCAN, but within a quarter in three other functionals. The main method differed from 6 less certain values, among them Ru's only two, by a factor of 2.3 on average. We found no measurement for Rh, Ir or a compound.", "host": {"formula": "NiSi", "structure": "MnP type", "space group": "Pnma (62)", "a, b and c in r²SCAN, Å": [5.112, 3.343, 5.573]}, "defects": [{"defect": "Pd on the Ni site", "the added resistivity in the dilute limit, in µΩ·cm per at.%, as a mean over directions": {"r²SCAN": 1.0, "PBEsol": 0.961, "RPBE": 0.928, "LAK": 1.03}, "the methods' range, as % of their mean": 10, "that resistivity along each axis, in r²SCAN": {"a": 0.887, "b": 0.92, "c": 1.2}, "that resistivity from the small cell, in r²SCAN": {"relaxed": 0.997, "with the host's atoms left on their sites": 0.2}, "the relaxed defect, in r²SCAN": {"nearest atoms' distances from it, Å (and those of their sites in the perfect crystal)": ["1 Si at 2.35 (2.25)", "2 Si at 2.40 (2.30)", "2 Si at 2.47 (2.40)", "1 Si at 2.48 (2.38)", "1 Ni at 2.67 (2.63)", "1 Ni at 2.68 (2.66)", "2 Ni at 2.72 (2.69)"], "largest move of a host atom, Å": 0.11, "swelling of the crystal at a fixed number of sites, Å³, from the stress": 6.1, "Bader charge, e": -0.93, "host atoms' median Bader charges, e": {"Ni": -0.52, "Si": 0.52}}, "search": {"starts": 1}}, {"defect": "Pd on the Si site", "the added resistivity in the dilute limit, in µΩ·cm per at.%, as a mean over directions": {"r²SCAN": 12.4, "PBEsol": 11.9, "RPBE": 12.1, "LAK": 12.9}, "the methods' range, as % of their mean": 8, "that resistivity along each axis, in r²SCAN": {"a": 9.2, "b": 12.5, "c": 15.6}, "that resistivity from the small cell, in r²SCAN": {"relaxed": 13.2, "with the host's atoms left on their sites": 20.2}, "the relaxed defect, in r²SCAN": {"nearest atoms' distances from it, Å (and those of their sites in the perfect crystal)": ["2 Ni at 2.49 (2.22)", "2 Si at 2.50 (2.65)", "1 Ni at 2.51 (2.38)", "2 Ni at 2.56 (2.40)", "1 Ni at 2.58 (2.46)", "1 Si at 2.98 (3.05)", "1 Si at 3.00 (3.14)"], "largest move of a host atom, Å": 0.27, "distance from the site's middle, Å": 0.13, "swelling of the crystal at a fixed number of sites, Å³, from the stress": 3.3, "Bader charge, e": -0.4, "host atoms' median Bader charges, e": {"Ni": -0.52, "Si": 0.52}}, "search": {"starts": 1}}], "where it sits": {"about": "Each place's energy over the lowest one's, in eV, with any host atom that it replaces returned to the crystal. Vibrations are left out, and this doesn't say how much dissolves. The energies depend on the host's chemical potentials, and are given at the two outer bounds, where one of its own point defects costs nothing. A compound that forms a second phase first can stop an eV or more short of either. A functional is left out if those defects lack it, or if in it they would form by themselves. A place that is lowest at both bounds is lowest at any composition, and otherwise these don't settle it.", "at the bound that is rich in Ni": {"on the Ni site": {"r²SCAN": 0.35, "PBEsol": 0.29, "RPBE": 0.26}, "on the Si site": {"r²SCAN": 0.0, "PBEsol": 0.0, "RPBE": 0.0}}, "at the bound that is rich in Si": {"on the Ni site": {"r²SCAN": 0.0, "PBEsol": 0.0, "RPBE": 0.0}, "on the Si site": {"r²SCAN": 3.86, "PBEsol": 3.84, "RPBE": 3.48}}, "halfway between those": {"on the Ni site": {"r²SCAN": 0.0, "PBEsol": 0.0, "RPBE": 0.0}, "on the Si site": {"r²SCAN": 1.76, "PBEsol": 1.78, "RPBE": 1.61}}}, "series": ["The resistivity of Pd in place of an atom in conductors for wiring", "The resistivity of foreign atoms on the Ni site of NiSi", "The resistivity of foreign atoms on the Si site of NiSi"], "structures, in r²SCAN": {"crystal": {"primitive vectors, Å": [[0.0, -3.3428, 0.0], [-5.1118, 0.0, 0.0], [0.0, 0.0, -5.5733]], "atoms, Å": ["Ni -5.0729 -2.5071 -1.7332", "Ni -2.5949 -0.8357 -4.5198", "Ni -0.039 -0.8357 -3.8401", "Ni -2.517 -2.5071 -1.0535", "Si -4.1978 -2.5071 -5.1098", "Si -3.47 -0.8357 -2.3232", "Si -0.914 -0.8357 -0.4635", "Si -1.6419 -2.5071 -3.2501"], "supercell, in primitive vectors": [[-3, 2, 0], [-3, -2, 0], [3, 0, 2]]}, "Pd on the Ni site": {"place in the crystal, Å": [-5.073, -2.507, -1.733], "nearest atoms, from there": ["Pd -0.013 0 -0.007", "Si -1.751 0 -1.593", "Si -0.987 1.734 1.328", "Si -0.987 -1.734 1.328", "Si 1.657 -1.715 -0.626", "Si 1.657 1.715 -0.626", "Si 0.928 0 2.291", "Ni 2.578 0 0.686", "Ni -2.587 0 0.684", "Ni -0.074 1.694 -2.135", "Ni -0.074 -1.694 -2.135", "Ni 0.004 -3.34 0", "Ni 0.004 3.34 0", "Si 0.875 0 -3.381", "Si 3.437 0 -1.522", "Ni -0.079 -1.684 3.489", "Ni -0.079 1.684 3.489", "Si -3.515 1.677 -0.593", "Si -3.515 -1.677 -0.593", "Si -1.68 3.344 -1.513", "Si -1.68 -3.344 -1.513", "Si 0.881 3.342 2.197", "Si 0.881 -3.342 2.197", "Ni 2.488 -1.675 -2.801", "Ni 2.488 1.675 -2.801", "Ni 2.489 1.687 2.795", "Ni 2.489 -1.687 2.795"]}, "Pd on the Si site": {"place in the crystal, Å": [-4.198, -2.507, -5.11], "nearest atoms, from there": ["Pd -0.053 0 0.118", "Ni 1.773 0 -1.608", "Ni -0.912 0 -2.313", "Si -1.737 -1.584 -0.844", "Si -1.737 1.584 -0.844", "Ni 1.684 -1.822 0.597", "Ni 1.684 1.822 0.597", "Ni -1.086 1.865 1.41", "Ni -1.086 -1.865 1.41", "Si 2.472 0 1.738", "Si -2.508 0 1.812", "Si 0.712 -1.69 2.728", "Si 0.712 1.69 2.728", "Si -0.003 -3.306 -0.008", "Si -0.003 3.306 -0.008", "Si 0.721 1.643 -2.777", "Si 0.721 -1.643 -2.777", "Ni -0.879 0 3.368", "Ni -3.429 0 -1.52", "Si 3.3 1.673 -0.945", "Si 3.3 -1.673 -0.945", "Ni -3.529 1.682 0.595", "Ni -3.529 -1.682 0.595", "Ni 1.688 3.343 -1.533", "Ni 1.688 -3.343 -1.533", "Ni -0.877 3.313 -2.192", "Ni -0.877 -3.313 -2.192"]}}, "run_times": ["r²SCAN relaxation of the perfect crystal in our DFT code (8 atoms): 19 s on 8 vCPUs (AMD EPYC).", "r²SCAN relaxations from several starts, without symmetry, in our DFT code, 2 runs (64 atoms): 516 to 713 s each on 16 vCPUs (Intel Xeon).", "r²SCAN search for lower electronic states in our DFT code, 2 runs (64 atoms): 564 to 763 s each on 16 vCPUs (Intel Xeon 6975P-C).", "PBEsol stresses of the perfect crystal, for its volume, in our DFT code (8 atoms): 35 s on 8 vCPUs (AMD EPYC).", "PBEsol search for lower electronic states in our DFT code, 2 runs (64 atoms): 263 to 288 s each on 16 vCPUs (AMD EPYC 9755, Intel Xeon 6975P-C).", "RPBE stresses of the perfect crystal, for its volume, in our DFT code (8 atoms): 35 s on 8 vCPUs (AMD EPYC).", "RPBE search for lower electronic states in our DFT code, 2 runs (64 atoms): 311 to 360 s each on 16 vCPUs (AMD EPYC 9755, Intel Xeon Platinum 8488C).", "r²SCAN relaxation in our DFT code, 2 runs (192 atoms): 567 to 680 s each on 16 vCPUs (AMD EPYC 9755, Intel Xeon).", "r²SCAN residual resistivity in our DFT code, 6 runs (64 to 192 atoms): 144 to 1,217 s each on 16 vCPUs (AMD EPYC, Intel Xeon, Intel Xeon 6975P-C).", "PBEsol residual resistivity in our DFT code, 2 runs (192 atoms): 417 to 471 s each on 16 vCPUs (Intel Xeon 6975P-C).", "RPBE residual resistivity in our DFT code, 2 runs (192 atoms): 415 to 837 s each on 16 vCPUs (AMD EPYC 9755, Intel Xeon).", "LAK stresses of the perfect crystal, for its volume, in our DFT code (8 atoms): 39 s on 8 vCPUs (AMD EPYC).", "LAK residual resistivity in our DFT code, 2 runs (192 atoms): 553 to 1,204 s each on 16 vCPUs (Intel Xeon).", "r²SCAN single point on the perfect supercell in our DFT code, 2 runs (64 to 192 atoms): 13 to 29 s each on 16 vCPUs (AMD EPYC).", "PBEsol single point on the perfect supercell in our DFT code (192 atoms): 24 s on 16 vCPUs (AMD EPYC).", "RPBE single point on the perfect supercell in our DFT code (192 atoms): 25 s on 16 vCPUs (AMD EPYC).", "r²SCAN stresses of the perfect crystal, for its volume, in our DFT code (8 atoms): 59 s on 8 vCPUs (AMD EPYC)."]}